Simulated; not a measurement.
{"formula": "InAlF4", "space_group": "C2/c", "property": "band gap", "method": {"name": "HSE06, without phonons or spin–orbit coupling, but for the values that name the coupling", "program": "dft", "known_error": "In our tests on 31 oxides and halides of Zn, Cd, Ga, In, Ge, Sn or Sb, HSE06's gap was nearly always narrower than the measured one, by 0.55 eV on average."}, "notes": ["HSE06's band edges were sought on its k-mesh, at points where the ground state's bands lie at or near their edges, and where its own levels pointed to a narrower gap. So a place that symmetry doesn't fix is usually taken from those bands, and is only rough.", "Coordinates of k are in the reciprocal axes of the conventional cell."], "values": {"band_gap_eV": 3.2, "gap_type": "indirect", "valence_top_at": "zone-boundary point k = (1, 0, 0)", "conduction_bottom_at": "near k = (0.42, 0.51, −0.39)", "least_direct_gap_eV": 3.69, "least_direct_gap_at": "zone-boundary point k = (1, 0, 0)", "band_gap_with_spin_orbit_eV": 3.17}, "structure": {"cell": {"a": 13.576, "b": 4.956, "c": 5.133, "beta": 111.31}, "sites": [["In", "4e", 0, 0.2401, 0.25], ["Al", "4c", 0.25, 0.25, 0], ["F", "8f", 0.1158, 0.3527, 0.8809], ["F", "8f", 0.219, 0.0267, 0.6956]], "relaxed_in": "r²SCAN", "starting_structure": "a calculated one from the Alexandria database"}, "ground_state": {"method": "r²SCAN", "program": "dft", "energy_above_hull_meV_per_atom": 22, "band_gap_eV": 2.8, "magnetic_order": "none"}, "notes_on_the_results": {"notes": ["The gap with spin–orbit coupling is HSE06's, less the 0.03 eV that the coupling takes from the gap in r²SCAN on this structure."]}, "run_times": {"this_property": ["HSE06 single point with band energies (12 atoms, 60 k-points, bands at 4 k-points): 19 s on 16 vCPUs (AMD EPYC).", "r²SCAN+SOC single point with band energies (12 atoms, 60 k-points, with a search for the band edges over many further k-points): 11 s on 16 vCPUs (AMD EPYC).", "Together these used 8.0 vCPU-minutes.", "Of these, the runs added for a study of the band edges with spin–orbit coupling (methods run: r²SCAN+SOC) used 2.9 vCPU-minutes.", "A calculation may also rest on runs that weren't added for it."]}}